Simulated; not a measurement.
{"formula": "LaYbZn2", "space_group": "Fm-3m", "property": "Bader charges", "method": {"name": "r²SCAN, with Bader's analysis of the density", "program": "our DFT code", "known_error": "In our tests on over 100 crystals, our DFT code's and VASP's mean charges of an element differed by 0.01 e in the median, and by about 0.3 e at most, in perchlorates, where our DFT code's match a calculation with all the electrons."}, "notes": ["A Bader charge is not an oxidation state: in a salt it's usually smaller, and in an alloy it also counts how the atoms share the space.", "Our own script averages the atoms' charges, and gives any maximum of the density on a bond between two like atoms of a non-metal or metalloid to those atoms.", "Electrons between the atoms, as in an electride, count as an atom's unless the density has a maximum there.", "The values leave out spin–orbit coupling.", "The remaining notes are on the crystal's structure and ground state.", "r²SCAN binds trivalent Yb too weakly, by about 0.6 eV for each Yb atom beyond its usual error, and divalent YbCl₂ by 0.4, in our tests against measurement. It also puts Yb's filled 4f levels too high, which narrows the gap of a compound of divalent Yb or closes it."], "caution": "The crystal's structure or ground state is in some doubt; see the notes after the results.", "values": {"mean_charges_e": {"La": 1.15, "Yb": 1.21, "Zn": -1.18}, "mean_basin_volumes_Å3": {"La": 25.0, "Yb": 19.0, "Zn": 27.4}}, "structure": {"cell": {"a": 7.338}, "sites": [["La", "4a", 0, 0, 0], ["Yb", "4b", 0.5, 0.5, 0.5], ["Zn", "8c", 0.25, 0.25, 0.25]], "relaxed_in": "r²SCAN", "starting_structure": "a calculated one from the Alexandria database"}, "ground_state": {"method": "r²SCAN", "program": "our DFT code", "energy_above_hull_meV_per_atom": 0, "magnetic_order": "none"}, "notes_on_the_results": {"notes": ["The remaining notes are on the crystal's structure and ground state.", "Spin–orbit coupling takes the ground state's density of states at the Fermi level from 0.83 to 1.27 per eV per atom. So large a change may come from a sharp peak, and is then unreliable."]}, "run_times": {"this_property": ["Our DFT code, r²SCAN single point with Bader charges (4 atoms, 13×13×13 k-mesh): 24 s on 4 vCPUs (Intel Xeon)."]}}